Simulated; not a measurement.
{"formula": "KCa(NH2)3", "space_group": "P2_1/c", "property": "surface energy and band edges", "of": {"face": "(0 0 1)", "termination": "H, with NH (out of NH3) at 0.44 Å, 2 H (out of NH3) at 0.70 Å, N at 0.94 Å and K at 1.41 Å beneath it as cut"}, "method": {"name": "r²SCAN on a slab, with HSE06 for the band edges that are marked so", "program": "dft", "known_error": "In our tests on ten faces, ionisation energies were on average 0.4 eV off in HSE06 and 0.8 in r²SCAN, and up to 1.1 and 1.7 too low (MgO), and seven faces' affinities 0.3 and 0.4 eV off on average, and up to 0.9 and 1.2; the surface energy is untested."}, "notes": ["The cut isn't flat, but goes round some atoms.", "The cut breaks 7.9 Ca–N (2.53 to 2.55 Å) and 2.6 K–N (3.03 Å) bonds per nm², for the two new faces together.", "The slab is bare and stoichiometric. A learned potential (PET-OMat) chose its cut and starting positions, from which r²SCAN relaxed it, with its middle held. A reconstruction may have been missed.", "The remaining notes are on the crystal's structure and ground state.", "The gap in r²SCAN is typically 20 to 30% too narrow, by our tests."], "caution": "Some of these results are doubtful; see the notes after them.", "values": {"surface_energy_J_per_m2": 0.34, "ionisation_energy_eV": 4.39, "electron_affinity_eV": 1.65, "ionisation_energy_hse06_eV": 4.98, "electron_affinity_hse06_eV": 1.37, "gap_at_face_eV": 2.74, "tensile_surface_stress_averaged_over_directions_N_per_m": 0.3, "outer_atoms_move_out_from_slab_middle_A": {"H": 0.45}}, "structure": {"cell": {"a": 6.638, "b": 11.503, "c": 6.643, "beta": 107.51}, "sites": [["K", "4e", 0.2485, 0.088, 0.1132], ["Ca", "4e", 0.3389, 0.7382, 0.5857], ["N", "4e", 0.0917, 0.6644, 0.7643], ["N", "4e", 0.303, 0.5895, 0.3132], ["N", "4e", 0.4011, 0.1711, 0.567], ["H", "4e", 0.0557, 0.5921, 0.8355], ["H", "4e", 0.0462, 0.2106, 0.7732], ["H", "4e", 0.1453, 0.5902, 0.2318], ["H", "4e", 0.2477, 0.1626, 0.5658], ["H", "4e", 0.3457, 0.5088, 0.2773], ["H", "4e", 0.4468, 0.0863, 0.5638]], "relaxed_in": "r²SCAN", "starting_structure": "a calculated one from the Materials Project", "slab": {"atoms": 132, "thickness_A": 19.0, "surface_cell": {"a": 6.64, "b": 11.5, "gamma": 90.0}}}, "ground_state": {"method": "r²SCAN", "program": "dft", "energy_above_hull_meV_per_atom": 0, "magnetic_order": "none"}, "notes_on_the_results": {"notes": ["Relaxing moves H atoms by up to 1.4 Å, so the values are of a face that has rearranged, and may no longer end as it was cut."]}, "run_times": {"this_property": ["The learned potential PET-OMat, first guess at the structure, which DFT may not use (44 atoms): 18 s on 4 vCPUs (AMD EPYC).", "The learned potential PET-OMat, screening and relaxations of candidate slabs, 4 runs: from 2.8 min (at most 128 atoms, 1 face) to 31 min (at most 200 atoms, 10 faces) on 16 vCPUs (AMD EPYC), summing to 47 min.", "r²SCAN relaxation in a fixed cell, 8 runs (cell with vacuum): from 20 s (44 atoms, 9 k-points, 8 steps) to 94 s (132 atoms, 6 k-points, 11 steps) on 16 vCPUs (AMD EPYC), summing to 6.2 min.", "r²SCAN single point, 13 runs: from 9 s (44 atoms, 32 k-points) to 45 s (132 atoms, 8 k-points, cell with vacuum) on 16 vCPUs (AMD EPYC), summing to 5.2 min.", "r²SCAN single point (44 atoms, 4 k-points, cell with vacuum): 16 s on 4 vCPUs (AMD EPYC).", "r²SCAN single point with band energies, 4 runs (cell with vacuum): from 41 s (88 atoms, 16 k-points, bands at 20 k-points) to 72 s (132 atoms, 8 k-points, bands at 14 k-points) on 16 vCPUs (AMD EPYC), summing to 4.1 min.", "r²SCAN single point with band energies, 2 runs (44 atoms, bands at 1 k-point): 17 s (20 k-points) and 19 s (18 k-points) on 4 vCPUs (Intel Xeon).", "HSE06 single point with band energies (44 atoms, 18 k-points, bands at 1 k-point): 21 s on 16 vCPUs (AMD EPYC).", "HSE06 single point, 3 runs (4 k-points, cell with vacuum): from 18 s (44 atoms) to 72 s (88 atoms) on 16 vCPUs (AMD EPYC), summing to 2.5 min.", "Together these used 18 vCPU-hours.", "These runs were for 4 cuts of its faces together."]}}